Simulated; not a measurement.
{"formula": "CuMgF5", "space_group": "C2/c", "property": "vacancy", "of": {"defect": "Cu vacancy", "charge": 0}, "method": {"name": "r²SCAN supercell, relaxed in a fixed cell", "program": "dft", "known_error": "In 25 pure metals the vacancy's energy was 0.3 eV from the measured one on average and up to 1.1 eV off, and five vacancies other than O's in compounds with a gap were 0.2 to 1.1 eV too low; no alloy or metallic compound was checked, and of magnetic compounds only two oxides, whose O vacancies were 0.3 and 0.9 eV too high."}, "notes": ["It is in an antiferromagnetic supercell of 84 atoms that repeats every 10.2 Å.", "In the compound the chemical potential of Cu is at most its element's, and wherever it is lower, the vacancy costs less by as much.", "Only the neutral defect was calculated, though in a crystal with a gap a charged one may cost less.", "The remaining notes are on the crystal's structure and ground state.", "r²SCAN can choose the wrong magnetic order, or give one to a crystal that really has none."], "caution": "The crystal's structure or ground state is in some doubt; see the notes after the results.", "structure": {"cell": {"a": 8.3, "b": 6.04, "c": 7.161, "beta": 115.47}, "sites": [["Cu", "4a", 0, 0, 0], ["Mg", "4e", 0, 0.4666, 0.25], ["F", "4e", 0, 0.1008, 0.25], ["F", "8f", 0.0209, 0.3053, 0.9652], ["F", "8f", 0.2448, 0.0388, 0.6322]], "relaxed_in": "r²SCAN", "starting_structure": "a calculated one from the Materials Project"}, "values": {"formation_energy_with_its_atom_put_in_its_element_eV": 8.85, "the_same_with_no_atom_moved_eV": 10.0, "element_as": "fcc Cu (space group Fm-3m)", "change_of_net_moment_muB": 1.0}, "ground_state": {"method": "r²SCAN", "program": "dft", "energy_above_hull_meV_per_atom": 57, "magnetic_order": "antiferromagnetic"}, "notes_on_the_results": {"notes": ["A magnetic order or a slight distortion makes its Cu atoms unlike, and this is the cheapest that was calculated.", "Relaxing moves the nearest atoms: 6 F by between 0.17 Å inwards and 0.56 Å outwards. The distances that shorten by 0.4 Å or more, to under 3.6 Å, are 1 F–F from 2.46 to 1.96 Å, 2 F–F from 2.61 to 1.99 Å, 2 F–Mg from 4.24 to 3.60 Å, 2 F–F from 3.62 to 3.04 Å, 1 F–F from 3.96 to 3.17 Å, 1 F–F from 3.62 to 3.22 Å and 4 more, which may include new bonds.", "The crystal's gap in r²SCAN is 1.63 eV, and the vacancy leaves 1.0 empty states in it, about 1.1 eV above the valence band. Further empty levels lie down to about 0.2 eV under the conduction band, and its filled levels lie up to about 0.2 eV above the valence band.", "A learned potential (PET-OMat) finds the crystal itself ready to distort, which may be its own error, so DFT started from the undistorted crystal. There was no general search for other minima, and one may be lower. Eight further starting structures for DFT had a new bond between two of the vacancy's anions. One of those gave the lowest form, though those anions moved apart again. Also relaxed: another Cu from a starting structure with bonded anions, 0.10 eV higher (its largest move is F's 0.65 Å); Cu from the undistorted crystal, 0.13 eV higher (its largest move is F's 0.69 Å); another Cu from a starting structure with bonded anions, 0.14 eV higher (its largest move is F's 0.70 Å); another Cu from the undistorted crystal, 0.25 eV higher.", "The remaining notes are on the crystal's structure and ground state.", "In its magnetic order, a distortion shifts atoms by up to 0.01 Å, which is averaged out in the structure that is given.", "Without a U, the gap in r²SCAN of a compound with moments on an open d shell can be several times too narrow."]}, "run_times": {"this_property": ["The learned potential PET-OMat, relaxations of a supercell with a vacancy (83 atoms, 2 defect positions): 2.0 min on 16 vCPUs (AMD EPYC).", "r²SCAN relaxation in a fixed cell, 11 runs (8 k-points, spin-polarised): from 65 s (84 atoms, 6 steps) to 4.0 min (83 atoms, 16 steps) on 16 vCPUs (AMD EPYC), summing to 29 min.", "r²SCAN single point, 10 runs (spin-polarised): from 8 s (28 atoms, 24 k-points) to 2.9 min (83 atoms, 3×3×3 k-mesh) on 16 vCPUs (AMD EPYC), summing to 14 min.", "Together these used 12 vCPU-hours.", "Its runs, timed or not, include those on the perfect crystal, but not any shared ones behind its element's energy."]}}